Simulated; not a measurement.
{"formula": "Ag2CO3", "space_group": "P2_1/m", "property": "point defect", "of": {"defect": "Cd on Ag's site"}, "method": {"name": "HSE06 supercell at one k-point, with the atoms held where r²SCAN left them after a search in PBEsol, and corrected for its size", "program": "VASP 6.6.1, with our DFT code for the band gap and the permittivities, and pydefect 0.10.1 for the correction"}, "notes": ["Charges from +1 to −1 were calculated, in a supercell of 72 atoms whose images lie 9.8 Å apart. There, at one mean-value k-point, away from Γ, VASP relaxed eleven defect structures with PBEsol, and then, with r²SCAN, the best at each charge that the defect held. A relaxation stops, often at its first step in the second functional, once it is predicted to gain under 4 meV more in the first or 8 meV in the second, and that gain is counted. One that runs out of steps may have up to 50 meV left. The size correction (after Kumagai and Oba) uses a static permittivity taken as 8.9 to 16.7 by axis. In our DFT code's perturbation theory with r²SCAN a polar vibration is too near zero in frequency to fix the permittivity, and that vibration is taken as real and very soft.", "Only the nearest neighbours are listed, so longer bonds may be left out.", "The remaining notes are on the crystal's structure and ground state.", "r²SCAN puts Cu's and Ag's filled d levels too high, so such a compound's gap is typically 0.8 to 1.5 eV too narrow, and can close."], "caution": "Some of these results are doubtful; see the notes after them.", "values": {"host_band_gap_eV": 1.88, "stable_charges": null, "transition_levels": [{"charges": "+1/-1", "above_valence_band_eV": null, "below_conduction_band_eV": null}]}, "structure": {"cell": {"a": 3.182, "b": 9.643, "c": 4.901, "beta": 93.57}, "sites": [["Ag", "4f", 0.2359, 0.0716, 0.2007], ["C", "2e", 0.7958, 0.25, 0.715], ["O", "2e", 0.9721, 0.25, 0.9607], ["O", "4f", 0.2915, 0.6348, 0.4066]], "relaxed_in": "r²SCAN", "starting_structure": "a measured one from the Crystallography Open Database"}, "ground_state": {"method": "r²SCAN", "program": "our DFT code", "energy_above_hull_meV_per_atom": 0, "magnetic_order": "none"}, "notes_on_the_results": {"notes": ["VASP then ran HSE06 on two of the defect's structures and on the perfect cell, with the atoms held. Those are the states that were stable in r²SCAN or might become so, and the hybrid hasn't tested any other charge. The valence-band top is the perfect cell's highest level, moved by r²SCAN's step from its k-point to the true top, and the gap of 1.9 eV is HSE06's by our DFT code.", "As the Fermi level rises through the gap, the defect's charge seems to go from +1 to −1. (+1/−1) isn't settled: at a charge of 0, the search for a trapped electron found only one that has at most a quarter of its orbital on any one atom, and whose depth this method can't give. Such a carrier can still be a small polaron that one atom shares with its neighbours. By r²SCAN or r²SCAN+rVV10, with the self-interaction taken out, most that we examined had over two thirds of their orbital on seven atoms. Whatever that state's energy, the charges +1 and −1 cross 1.72 eV above the valence-band top and 0.16 eV below the conduction-band bottom, so the donor level is at least that deep. The charge of −1 may not be stable at all, since the state at a charge of 0 may lie lower.", "Counting from the valence-band top, the study from r²SCAN's energies, in the same gap, has (+1/−1) unsettled at 1.61 eV. Not all of that study's levels are settled.", "At a charge of +1, it has 4 O at 2.21 to 2.36 Å, where Ag had 4 O at 2.22 to 2.70 Å. At a charge of −1, it has 4 O at 2.36 to 2.52 Å and 2 Ag at 2.75 Å, where Ag had 4 O at 2.22 to 2.70 Å and 1 Ag at 2.77 Å."], "on_the_method": {"known_error": "Twenty donors' levels were 0.13 eV from measured ones on average, but the eight deeper than 0.1 eV were 0.3 off and the worst 1.2."}}, "run_times": {"this_property": ["Our DFT code, r²SCAN single point (12 atoms, 56 k-points): 8 s on 4 vCPUs (Intel Xeon 6975P-C).", "Our DFT code, HSE06 single point with band energies (12 atoms, 108 k-points, bands at 5 k-points): 65 s on 16 vCPUs (AMD EPYC).", "Our DFT code, r²SCAN single point with band energies (12 atoms, 135 k-points, bands at 4 k-points): 7 s on 4 vCPUs (Intel Xeon).", "Our DFT code, r²SCAN DFPT Γ-point phonons, permittivity and Born charges with their ground state (12 atoms, 96 k-points, further k-points of its own for the field's response): 5.8 min on 4 vCPUs (Intel Xeon Platinum 8375C).", "Our DFT code, r²SCAN DFPT Γ-point phonons with their ground state (12 atoms, 432 k-points): 5 s on one H100 GPU.", "pydefect, finite-size charge corrections, 17 runs: 1 to 6 s each on 4 vCPUs (AMD EPYC), summing to 48 s.", "Its runs, timed or not, include those on the perfect crystal, and the semilocal search for the defect's structures."]}}